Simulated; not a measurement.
{"formula": "CaCu2Al3", "space_group": "Cmcm", "property": "Bader charges", "method": {"name": "r²SCAN, with Bader's analysis of the density", "program": "our DFT code", "known_error": "In our tests on over 100 crystals, our DFT code's and VASP's mean charges of an element differed by 0.01 e in the median, and by about 0.3 e at most, in perchlorates, where our DFT code's match a calculation with all the electrons."}, "notes": ["Sites are numbered by element in the order of the structure's list, and are given only where an element's atoms differ by 0.05 e or more.", "A Bader charge is not an oxidation state: in a salt it's usually smaller, and in an alloy it also counts how the atoms share the space.", "Our own script averages the atoms' charges, and gives any maximum of the density on a bond between two like atoms of a non-metal or metalloid to those atoms.", "Electrons between the atoms, as in an electride, count as an atom's unless the density has a maximum there."], "structure": {"cell": {"a": 10.141, "b": 8.141, "c": 5.081}, "sites": [["Ca", "4c", 0, 0.1635, 0.25], ["Cu", "8e", 0.291, 0, 0], ["Al", "4c", 0, 0.5621, 0.25], ["Al", "8g", 0.1928, 0.7733, 0.25]], "relaxed_in": "r²SCAN", "starting_structure": "a calculated one from the Alexandria database"}, "values": {"mean_charges_e": {"Ca": 1.35, "Cu": -1.6, "Al": 0.62}, "charges_of_unlike_sites_e": {"Al1": 0.52, "Al2": 0.67}, "mean_basin_volumes_Å3": {"Ca": 15.2, "Cu": 21.7, "Al": 15.4}}, "ground_state": {"method": "r²SCAN", "program": "our DFT code", "energy_above_hull_meV_per_atom": 22, "magnetic_order": "none"}, "notes_on_the_results": {"notes": ["The remaining notes are on the crystal's structure and ground state.", "The crystal lies 22 meV per atom above another structure of this formula, one from Alexandria in space group P6/mmm."]}, "run_times": {"this_property": ["Our DFT code, r²SCAN single point with Bader charges (12 atoms, 448 k-points): 11 s on 16 vCPUs (AMD EPYC)."]}}